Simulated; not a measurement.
{"formula": "C14H10Cl2Cu2N4", "space_group": "P2_1/c", "property": "one free layer's structure and bands, and the energy to peel it off the crystal", "method": {"name": "r²SCAN+rVV10, with HSE06 for the gap that is marked so", "program": "dft", "known_error": "In our tests its exfoliation energies lay within the wide scatter of measurements for three crystals and 35% under the one measurement for a fourth, the gaps of 11 monolayers were on average a fifth narrower than tunnelling spectra give on a substrate (which itself narrows them), and the ionisation energies of three dichalcogenides were within 0.15 eV of the usual values on a substrate, so that with the narrow gaps their affinities came out 0.4 to 0.6 eV too large, while wide-gap BN's ionisation energy was 1.5 eV too small. Those tests were all without HSE06."}, "notes": ["Energies are for each Å² that the layer has in the crystal.", "X lies along the layer's a, and Y along its b.", "The layer's values leave out spin–orbit coupling.", "The shortest contact between the crystal's layers is H–H.", "The layer was relaxed with about 14 Å of vacuum between its images, keeping its symmetry, and wasn't tested for distortions or unstable vibrations.", "The space group and the ground state are the bulk crystal's, as are the sizes of the errors in the later notes, though their warnings about the method hold for the layer too.", "The remaining notes are on the crystal's structure and ground state.", "r²SCAN binds monovalent Cu in halides too weakly against divalent Cu and the metal, by 0.3 to 0.5 eV for each Cu atom in our tests against measurement. So it makes the real CuCl, CuBr and CuI unstable, and halides with less Cu too stable.", "r²SCAN+rVV10 puts Cu's and Ag's filled d levels too high, so such a compound's gap is typically 0.6 to 1.1 eV too narrow, and can close."], "caution": "Some of these results are doubtful; see the notes after them.", "structure": {"free_layer": {"layer_group_in_its_standard_setting": "p2_1/b11", "cell": {"a": 6.706, "b": 20.953, "gamma": 90.0}, "columns": ["element", "x", "y", "height_Å"], "atoms": [["Cu", 0.1883, 0.2573, -3.216], ["Cu", 0.6883, 0.2427, -3.216], ["Cu", 0.3117, 0.7573, 3.216], ["Cu", 0.8117, 0.7427, 3.216], ["C", 0.087, 0.3843, -2.253], ["C", 0.587, 0.1157, -2.253], ["C", 0.2121, 0.1452, -1.685], ["C", 0.7121, 0.3548, -1.685], ["C", 0.4721, 0.0693, -1.648], ["C", 0.9721, 0.4307, -1.648], ["C", 0.2755, 0.0846, -1.303], ["C", 0.7755, 0.4154, -1.303], ["C", 0.149, 0.9752, -0.812], ["C", 0.649, 0.5248, -0.812], ["C", 0.1373, 0.0413, -0.629], ["C", 0.6373, 0.4587, -0.629], ["C", 0.0144, 0.9347, -0.198], ["C", 0.5144, 0.5653, -0.198], ["C", 0.4856, 0.4347, 0.198], ["C", 0.9857, 0.0653, 0.198], ["C", 0.3627, 0.5413, 0.629], ["C", 0.8627, 0.9587, 0.629], ["C", 0.351, 0.4752, 0.812], ["C", 0.851, 0.0248, 0.812], ["C", 0.2245, 0.5846, 1.303], ["C", 0.7245, 0.9154, 1.303], ["C", 0.0279, 0.5693, 1.648], ["C", 0.5279, 0.9307, 1.648], ["C", 0.2879, 0.6452, 1.685], ["C", 0.7879, 0.8548, 1.685], ["C", 0.413, 0.8843, 2.253], ["C", 0.913, 0.6157, 2.253], ["N", 0.0205, 0.3253, -2.523], ["N", 0.5205, 0.1747, -2.523], ["N", 0.3275, 0.1885, -2.279], ["N", 0.8275, 0.3115, -2.279], ["N", 0.1725, 0.6885, 2.279], ["N", 0.6725, 0.8115, 2.279], ["N", 0.4795, 0.8253, 2.523], ["N", 0.9795, 0.6747, 2.523], ["H", 0.2406, 0.3924, -2.546], ["H", 0.7406, 0.1076, -2.546], ["H", 0.0588, 0.1601, -1.561], ["H", 0.5588, 0.3399, -1.561], ["H", 0.2609, 0.9555, -1.476], ["H", 0.7609, 0.5445, -1.476], ["H", 0.037, 0.4768, -1.424], ["H", 0.537, 0.0232, -1.424], ["H", 0.0234, 0.884, -0.389], ["H", 0.5234, 0.616, -0.389], ["H", 0.4766, 0.384, 0.389], ["H", 0.9766, 0.116, 0.389], ["H", 0.463, 0.9768, 1.424], ["H", 0.963, 0.5232, 1.424], ["H", 0.2391, 0.4555, 1.476], ["H", 0.7391, 0.0445, 1.476], ["H", 0.4412, 0.6601, 1.561], ["H", 0.9413, 0.8399, 1.561], ["H", 0.2594, 0.8924, 2.546], ["H", 0.7594, 0.6076, 2.546], ["Cl", 0.4533, 0.3058, -4.273], ["Cl", 0.9534, 0.1942, -4.273], ["Cl", 0.0467, 0.8058, 4.273], ["Cl", 0.5467, 0.6942, 4.273]], "relaxed_in": "r²SCAN+rVV10"}, "bulk_crystal": {"cell": {"a": 6.924, "b": 17.883, "c": 6.531, "beta": 122.28}, "sites": [["Cu", "4e", 0.217, 0.2346, 0.1232], ["C", "4e", 0.0318, 0.6008, 0.633], ["C", "4e", 0.1014, 0.6459, 0.0533], ["C", "4e", 0.1684, 0.5567, 0.8327], ["C", "4e", 0.2113, 0.5799, 0.0571], ["C", "4e", 0.3596, 0.5395, 0.2829], ["C", "4e", 0.4016, 0.037, 0.7801], ["C", "4e", 0.4615, 0.5761, 0.5073], ["N", "4e", 0.0676, 0.1641, 0.8595], ["N", "4e", -0.035, 0.6854, 0.8546], ["H", "4e", -0.0009, 0.5869, 0.4556], ["H", "4e", 0.1194, 0.6689, 0.2163], ["H", "4e", 0.2481, -0.0073, 0.3138], ["H", "4e", 0.3245, 0.0678, 0.6113], ["H", "4e", 0.441, 0.6359, 0.5183], ["Cl", "4e", 0.4539, 0.2006, 0.5195]], "relaxed_in": "r²SCAN+rVV10", "starting_structure": "a measured one from the Crystallography Open Database"}}, "values": {"exfoliation_energy_meV_per_Å2": null, "exfoliation_energy_without_relaxing_the_layer_meV_per_Å2": 35.1, "layer_band_gap_eV": null, "layer_spacing_in_the_crystal_Å": 5.85, "shortest_contact_between_layers_Å": 2.38}, "ground_state": {"method": "r²SCAN+rVV10", "program": "dft", "energy_above_hull_meV_per_atom": 289, "magnetic_order": "none"}, "notes_on_the_results": {"notes": ["The state of the free layer is in doubt, since its cell was still changing at our limit on its steps. So the relaxed layer's figures are unreliable, and none is given as a value. Its structure is given as its runs left it.", "The layer changes its shape when it's freed, with atoms moving by up to 1.3 Å.", "The layer's gap comes out indirect, with its valence top at Γ and its conduction bottom at a point 0.8 of the way from Γ to X, but by under 0.1 eV, too little for the method to settle.", "In HSE06, by the DFT code, at the same positions and without spin–orbit coupling, the layer's gap is 1.15 eV, indirect by 0.10 eV. The crystal's gap in HSE06 is 1.71 eV.", "The remaining notes are on the crystal's structure and ground state.", "The crystal's relaxation moved far from the starting structure."]}, "run_times": {"this_property": ["r²SCAN+rVV10 single point, 5 runs (64 atoms): from 30 s to 36 s (both of those: 70 k-points) on 16 vCPUs (AMD EPYC), summing to 2.9 min.", "r²SCAN+rVV10 relaxation in a fixed cell, 11 runs (64 atoms, 10 k-points, cell with vacuum): from 2.0 min (13 steps) to 3.4 min (15 steps) on 16 vCPUs (AMD EPYC), summing to 28 min.", "r²SCAN+rVV10 single point with band energies, 2 runs (64 atoms, 10 k-points, cell with vacuum): 83 s (bands at 28 k-points) and 1.9 min (bands at 30 k-points) on 16 vCPUs (AMD EPYC).", "HSE06 single point with band energies, 2 runs (64 atoms): 32 s (16 k-points, bands at 3 k-points) and 92 s (3 k-points, bands at 2 k-points, cell with vacuum) on 32 vCPUs (AMD EPYC).", "Together these used 10 vCPU-hours."]}}